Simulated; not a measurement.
{"step": "Cu(CH3C(O)CHC(CH2)O)(P(CH3)3)* → Cu(P(CH3)3)* + CH3C(O)CHC(CH2)O*", "face": "θ-CuAl₂(101)", "about": "Part of a network of reactions for the thermal atomic layer deposition of CuAl2 on itself. The slab was cut from the crystal at rev-vdW-DF2's lattice (a = 6.044, c = 4.870 Å), and is 6.3 Å thick, with its lowest 42% of atoms held and Al and Cu outermost. In rev-vdW-DF2 its surface energy is 20% above that of the lowest face that was tried, (001), at chemical potentials midway between those of the film's equilibria with its two neighbouring solids. In rev-vdW-DF2's tests of this slab with Cl, CO and an adatom, a finer k-mesh than the energies' moved an energy of adsorption by up to 0.03 eV (2.5%), a wider cell (where the site was the same) by 0.01 eV (1.1%), and more held layers by 0.11 eV (10.4%), where the percentages are of those energies' mean size. By rev-vdW-DF2's static energies this ending would take up more Al even at the film's Al-poor limit, so a lone fragment here binds to a face that would probably be partly covered. The film is taken to be this form of the crystal, though it may grow in another, or be amorphous.", "method": "Plane-wave PAW DFT in our DFT code. rev-vdW-DF2 made the structures and vibrations, from starts that learned potentials proposed, and r²SCAN+rVV10, optB88-vdW and RPBE are single points on those structures. optB88-vdW is close kin to rev-vdW-DF2, so their agreement shows little, and RPBE has no dispersion, so it binds large fragments too weakly. A star marks what is adsorbed. Each fragment is alone in its cell on a clean face, where a film that grows is crowded and rough. Energies are electronic, with no zero-point energy unless they say so. The slab is Al64Cu32, with its lowest 40 atoms held, in a cell of 1.88 nm² by 25 Å, with a dipole correction. Its k-mesh is 2×2 shifted for structures and 2×2 shifted for energies, which are extrapolated from a Gaussian smearing of 0.2 eV. Each energy had a search for lower electronic states. rev-vdW-DF2's also tested for a magnet, and the other methods have spin only where it found one. Wavenumbers are with the slab held still, so by the reduced mass the stretch of a bond to one of its atoms is too low, by up to about half where that atom is much the lighter. Reactants and products are each at their lowest found, and apart, from runs that aren't among those timed here. Atoms count as bonded within 1.22 times the sum of their covalent radii plus 0.1 Å, and hollows of different stacking aren't told apart.", "search": "The learned potential PET-MAD began 32 scans, and refined the lowest, which it also tried at 24 other places. Another learned potential climbed from 32 copies of the lowest tops. DFT tried 4 of the lowest paths, and a lower one may exist. Moves between sites and conformers are taken to be faster than the step. One calculator jumped between all these structures, which is the likely cause of any warning on its trajectory's energy.", "known_errors": ["Against 15 barriers of small molecules on Ru, Rh, Ir and NiAl, derived from measurements (three are those of functionals that match molecular beams, one of them RPBE), the mean absolute error was 0.41 eV (46% of the mean size) in rev-vdW-DF2, 0.50 (55%) in r²SCAN+rVV10, 0.35 (39%) in optB88-vdW and 0.16 (18%) in RPBE. On average rev-vdW-DF2 put the 7 from the gas 0.56 eV (77%) too low, the 5 splittings on the surface 0.29 eV (31%) too low and the 3 recombinations 0.28 eV (22%) too high. In rev-vdW-DF2, 29 differences between them of over 0.2 eV (0.87 on average) were 58% off, and 86% had the right sign. So rev-vdW-DF2 missed our pass mark (0.2 eV and 25%, with differences under 50% off and 85% right in sign). RPBE met it. Trends between faces are barely tested. No measured case had a halogen, a precursor or a large ligand, or was on Mo or a silicide.", "In all 26 whole reactions that were checked against tabulated enthalpies (of metal halides, carbonyls and RuO₄), all four methods put the way from the gaseous precursor to the film too far uphill, by a mean 1.6 to 1.9 eV a molecule (47% to 57% of the mean size). Their spread doesn't show this error, and how it's shared among the steps is unknown.", "A random 162 steps were searched again on PET-MAD alone, about three times as hard and from another seed. In rev-vdW-DF2 its top was over 0.1 eV lower (about 14% of a typical barrier) in 24, and that much higher in 11. Only 10 of the lower ones were converged saddles that lead to the products, and those were at most 0.5 eV lower.", "As a test of the program alone, VASP made r²SCAN+rVV10 single points on the same structures for 1099 steps of smaller fragments without spin. Its barriers differed from our DFT code's by a mean 0.004 eV (0.6% of their mean size), and by at most 0.03."], "outcome": "The top is a saddle that was converged on DFT's forces, with a negative curvature along its mode. DFT relaxations from its two sides gave the structures before and after it. Those could stop at 0.05 eV/Å, so either may be a shelf and no true minimum. It's the highest point of a path of several stages, not all of which DFT followed. The Cu–O distance is already 2.34 Å in the minimum before this saddle, which is past what counts as a bond. ", "top_above_the_reactants_eV": {"r²SCAN+rVV10": 0.42, "optB88-vdW": 0.39, "RPBE": 0.02}, "reaction_energy_eV": {"rev-vdW-DF2": -0.83, "r²SCAN+rVV10": -0.97, "optB88-vdW": -0.74, "RPBE": -0.89, "range": "0.23 eV, 27% of their mean size (0.23 eV without RPBE)", "signs": "agree"}, "rates": {"about": "By transition-state theory, at kT/h over the highest in free energy of the top and the two sides, with no tunnelling, diffusion or count of equivalent paths. Where two fragments meet, a constant is per site, and is to be multiplied by both coverages. The adsorbate's atoms vibrate harmonically on a rigid slab, with imaginary modes and those under 50 cm⁻¹ raised to that, which understates the entropy of what is loosely bound.", "°C": [200, 300, 400], "forward": {"rev-vdW-DF2_zero_point_change_to_the_top_eV": -0.02, "rev-vdW-DF2_prefactor_over_the_top_at_300_°C_per_s": "1.5e+13", "log10_rate_constant_per_s": {"rev-vdW-DF2": [8.6, 9.5, 10.0], "r²SCAN+rVV10": [8.8, 9.6, 10.2], "optB88-vdW": [9.2, 9.9, 10.4], "RPBE": [13.0, 13.1, 13.1], "range": [4.4, 3.6, 3.1], "range_without_RPBE": [0.6, 0.4, 0.4]}}, "backward": {"rev-vdW-DF2_zero_point_change_to_the_top_eV": -0.02, "rev-vdW-DF2_prefactor_over_the_top_at_300_°C_per_s": "3.0e+13", "log10_rate_constant_per_s": {"rev-vdW-DF2": [0.1, 2.5, 4.2], "r²SCAN+rVV10": [-1.2, 1.4, 3.2], "optB88-vdW": [1.7, 3.8, 5.2], "RPBE": [3.9, 5.6, 6.8], "range": [5.1, 4.2, 3.6], "range_without_RPBE": [2.9, 2.4, 2.0]}}}, "in_rev-vdW-DF2": {"apart": {"Cu(CH3C(O)CHC(CH2)O)(P(CH3)3)*": "Cu to 3 Al and 1 Cu; C to 1 Al; O to 1 Al (×2)", "Cu(P(CH3)3)*": "Cu to 5 Al and 1 Cu", "CH3C(O)CHC(CH2)O*": "C to 1 Al; O to 2 Al; C to 1 Cu; O to 1 Al"}, "along_the_path": {"before": {"eV_against_the_top_on_the_structures_mesh": -0.01, "parting_Cu1–O6_Å": 2.34, "bonded": "Cu to 2 Al and 1 Cu; C to 1 Al; O to 1 Al (×2)"}, "top": {"eV_against_the_top_on_the_structures_mesh": 0.0, "parting_Cu1–O6_Å": 2.41, "bonded": "Cu to 2 Al and 1 Cu; C to 1 Al; O to 1 Al (×2)"}, "after": {"eV_against_the_top_on_the_structures_mesh": -0.26, "parting_Cu1–O6_Å": 2.32, "bonded": "Cu to 2 Al and 1 Cu; C to 1 Al; O to 1 Al (×2)"}}, "at_the_top": {"bonds_to_the_slab_Å": {"Cu1–Cu(s)": [2.39], "Cu1–Al(s)": [2.44, 2.81], "C2–Al(s)": [2.14], "O6–Al(s)": [1.94], "O14–Al(s)": [1.8]}, "own_bonds_Å": {"C2–C5": 1.44, "C5–O6": 1.32, "C5–C7": 1.42, "C7–C9": 1.39, "C9–C10": 1.5, "C9–O14": 1.31, "Cu1–P19": 2.22, "C15–P19": 1.83, "P19–C20": 1.83, "P19–C24": 1.83}, "bader_charge_e": -1.72, "bader_charges_e": {"Cu1": -0.16, "C2": -0.51, "C5": 0.64, "O6": -1.35, "C7": -0.04, "C9": 0.68, "C10": 0.01, "O14": -1.35, "C15": -0.55, "P19": 1.57, "C20": -0.53, "C24": -0.53}, "work_function_eV": {"clean": 4.58, "with_it": 3.37}, "d_band_centre_of_the_bonded_atoms_when_clean_eV": -3.3, "largest_move_of_a_slab_atom_Å": 0.35, "wavenumbers_cm-1": "19 31 35 41 51 58 80 102 109 121 134 139 151 170 185 191 206 212 219 233 240 243 280 298 334 405 431 511 551 626 648 675 709 714 717 771 784 823 827 892 929 934 935 941 945 1006 1011 1030 1164 1260 1270 1271 1291 1308 1346 1387 1394 1401 1406 1409 1411 1412 1415 1424 1450 1512 2912 2930 2940 2943 2971 2980 3015 3019 3022 3025 3035 3035 3045 3053 3097", "structure_Å": "Cu1 0.00 0.00 1.67; C2 3.97 -1.95 1.98; H3 4.66 -2.59 2.54; H4 4.07 -0.89 2.25; C5 2.60 -2.41 1.96; O6 1.69 -1.68 1.33; C7 2.21 -3.64 2.55; H8 2.95 -4.12 3.19; C9 0.97 -4.25 2.47; C10 0.65 -5.45 3.32; H11 1.45 -5.68 4.03; H12 -0.29 -5.27 3.87; H13 0.47 -6.31 2.66; O14 -0.01 -3.89 1.67; C15 1.82 2.23 3.43; H16 1.36 3.02 2.82; H17 2.10 2.65 4.41; H18 2.72 1.87 2.91; P19 0.63 0.85 3.62; C20 1.45 -0.26 4.83; H21 0.77 -1.09 5.08; H22 2.35 -0.68 4.37; H23 1.72 0.29 5.74; C24 -0.74 1.61 4.58; H25 -0.36 2.08 5.50; H26 -1.48 0.84 4.84; H27 -1.24 2.36 3.95; Al(s) 1.80 -0.73 -0.36; Cu(s) -0.82 -0.89 -0.40; Al(s) -0.79 1.58 -0.02; Al(s) 4.53 -1.63 -0.06; Al(s) -0.18 -3.18 0.03"}}, "notes": ["Whatever has over nine atoms other than H is in a wider cell than the rest. Each energy is taken against its own cell's clean slab."], "doubts": ["Some of these results are doubtful; see the notes after them."], "notes_on_the_results": {"doubts": ["On a rigid slab the saddle has no imaginary mode, so its lowest one is left out of the rates."]}, "run_times": ["a search for a fragment's poses with the learned potential PET-MAD (123 atoms): 1,952 s on 16 vCPUs (AMD EPYC).", "a search for a step's saddles with the learned potential PET-MAD (123 atoms): 1,525 s on 16 vCPUs (AMD EPYC).", "rev-vdW-DF2 search for a saddle and its ends in our DFT code, with the learned potential PET-MAD choosing the steps, 4 runs (123 atoms): 628 to 2,280 s each on 16 vCPUs (Intel Xeon).", "rev-vdW-DF2 relaxation of a slab in our DFT code (96 atoms): 142 s on 16 vCPUs (Intel Xeon).", "rev-vdW-DF2 single point on a slab in our DFT code, with a search for lower electronic states, 3 runs (96 to 123 atoms): 40 to 270 s each on 16 vCPUs (Intel Xeon).", "r²SCAN+rVV10 single point on a slab in our DFT code, with a search for lower electronic states, 2 runs (96 to 123 atoms): 136 to 158 s each on 16 vCPUs (AMD EPYC, Intel Xeon).", "optB88-vdW single point on a slab in our DFT code, with a search for lower electronic states, 2 runs (96 to 123 atoms): 31 to 173 s each on 16 vCPUs (AMD EPYC, Intel Xeon).", "RPBE single point on a slab in our DFT code, with a search for lower electronic states, 2 runs (96 to 123 atoms): 27 to 30 s each on 16 vCPUs (AMD EPYC).", "searches for saddles and their ends with a learned potential, and not DFT (123 atoms): 32 s on one shared H100.", "rev-vdW-DF2 force constants of an adsorbate by finite differences in our DFT code, 5 runs (123 atoms): 707 to 3,507 s each on 16 vCPUs (AMD EPYC, Intel Xeon)."]}